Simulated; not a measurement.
{"title": "H* → H(g), at a surface Si atom on H-covered 4H-SiC(0001)", "sort": "desorption of a radical", "process": "epitaxy on 4H-SiC from the vapour, or its doping, pretreatment or contamination", "equation": "H* → H(g)", "surface": "H-covered 4H-SiC(0001): the face that ends in Si. Each dangling bond bears H. The site is two neighbouring top atoms (Si and Si), which each bear H. The step takes place at the first of those two atoms. In the equation, * marks a group on the surface.", "series": [{"series": "desorption of a radical, as the reaction changes (crystal: 4H-SiC; face: (0001); cover of the other sites: H; other atom's group: H; at a surface Si atom)", "what_changes": "the reaction", "here": "H* → H(g)"}, {"series": "desorption of a radical, as the crystal changes (reaction: H* → H(g); face: (0001); cover of the other sites: H; other atom's group: H)", "what_changes": "the crystal", "here": "4H-SiC, at a surface Si atom"}, {"series": "desorption of a radical, as the face changes (reaction: H* → H(g); crystal: 4H-SiC; cover of the other sites: H; other atom's group: H)", "what_changes": "the face", "here": "(0001), at a surface Si atom"}], "method": {"slab": "The slab has 8 atomic layers, and was built at the bulk's r²SCAN+rVV10 lattice constants. Its lowest two layers are held, as is the underside's ending of H. The top's reconstruction and cover were chosen, and weren't tested against others. For this record DFT relaxed all but the 36 held atoms of the slab's 120 (Si₄₈C₄₈H₂₄), in a periodic cell of 10.65 by 10.65 Å at 120° (0.98 nm²) that is 22.5 Å high.", "dft": "Plane-wave PAW DFT in our DFT code, with a cutoff of 510 eV (around which the plane waves fade out), a 2×2 mesh of k-points shifted from Γ by 0.5 and 0.5 of a step, Gaussian smearing of 0.02 eV and a dipole correction. Each gas is one molecule in a box, at the same cutoff. Structures were converged on r²SCAN+rVV10's own forces, to 0.03 eV/Å unless a doubt says otherwise, by our optimiser, in which a learned potential only chooses the next point. Each energy is then a single point with a search for lower electronic states, magnetic ones included. The values in HSE06-D3(BJ), rev-vdW-DF2, RPBE and ωB97M-V are such single points on r²SCAN+rVV10's structures, and not those methods' own minima or saddles. RPBE has no dispersion term, so can put a state that dispersion binds, as it does a large adsorbed molecule, far too high.", "search": "Where a state's sites or forms were searched, that was done with the potential PET-MAD (PET-MAD-S 1.6, learned from r²SCAN without spin), with D3(BJ) added. DFT relaxed the lowest few, and its lowest is given, passing over any that were seen to have split or swapped atoms. A lower form may exist."}, "known_errors": ["Too few measurements were found to check this sort of step. Against the measured barrier to methyl's desorption from GaAs(001), whose face and coverage needn't be ours, r²SCAN+rVV10 was 0.37 eV too low (19% of its size). On the same structures the error was 0.26 eV (13%) in HSE06-D3(BJ), 0.36 eV (18%) in rev-vdW-DF2, 0.74 eV (38%) in RPBE.", "On our structures, mostly of non-metals, VASP's single points repeated 133 of r²SCAN+rVV10's barriers to 0.008 eV on average (1% of their mean size), and 159 reaction energies to 0.012 eV (1%). A finer k-mesh moved such values by under 0.01 eV on average (under 1%), and by 0.17 eV at most.", "Energies are electronic ones, extrapolated to no smearing, with no zero-point, thermal or entropy terms and no spin–orbit coupling. They hold for this slab and coverage, and the slab's size wasn't varied for this case."], "values": [{"quantity": "desorption energy", "definition": "The energy that it takes to break the Si–H bond and carry the radical to the gas, with the surface relaxed before and after. No path between the two was calculated.", "eV": {"r²SCAN+rVV10": 3.92, "HSE06-D3(BJ)": 3.95, "rev-vdW-DF2": 3.99, "RPBE": 3.71, "ωB97M-V": 4.18}, "agreement": "The slab's 4 methods with dispersion agree on the sign, and span 0.26 eV, or 7% of r²SCAN+rVV10's value. RPBE, without dispersion, has the same sign as r²SCAN+rVV10."}], "states": {"about": "All of these are r²SCAN+rVV10's, unless a key names another method. An atom's number is its place in the cell, and a bonded neighbour is any atom within about 1.3 times the sum of the covalent radii, which at a saddle can be a mere contact. Atoms' moments are Hirshfeld's. A slab's gap and edges are those of the whole thin slab at its k-points, surface states and underside included, so they aren't the material's own. Those points omit Γ, so they can overstate even the slab's gap, and serve only to compare states. The dipole is the whole cell's, and is positive where its positive end is on top.", "each": [{"state": "the surface before", "formula": "Si₄₈C₄₈H₂₄", "forms_relaxed_by_dft": 2, "bonded_neighbours_Å": {"Si5": "H119 1.49, C18 1.88, C19 1.88, C15 1.88", "H119": "Si5 1.49"}, "bader_charges_e": {"Si5": 2.86, "H119": -0.69}, "gap_eV": {"r²SCAN+rVV10": 3.15, "HSE06-D3(BJ)": 3.76}, "band_edges_from_the_vacuum_eV": {"r²SCAN+rVV10": {"highest_filled": -6.18, "lowest_empty": -3.02}, "HSE06-D3(BJ)": {"highest_filled": -6.55, "lowest_empty": -2.79}}, "dipole_e_Å": -0.99, "positions_Å": "Si5 1.78 3.08 15.24; C15 0.89 1.54 14.63; C18 3.55 3.08 14.63; C19 0.89 4.61 14.63; H119 1.78 3.08 16.73"}, {"state": "the surface after", "formula": "Si₄₈C₄₈H₂₃", "forms_relaxed_by_dft": 2, "bonded_neighbours_Å": {"Si5": "C18 1.88, C19 1.88, C15 1.88"}, "bader_charges_e": {"Si5": 2.16}, "moments_muB": {"cell": 1.0, "Si5": 0.59}, "gap_eV": {"r²SCAN+rVV10": 1.76, "HSE06-D3(BJ)": 2.19}, "band_edges_from_the_vacuum_eV": {"r²SCAN+rVV10": {"highest_filled": -5.33, "lowest_empty": -3.57}, "HSE06-D3(BJ)": {"highest_filled": -5.57, "lowest_empty": -3.38}}, "dipole_e_Å": -1.0, "positions_Å": "Si5 1.78 3.07 15.22; C15 0.88 1.53 14.63; C18 3.56 3.07 14.63; C19 0.88 4.62 14.63"}, {"state": "H in the gas", "formula": "H", "bonded_neighbours_Å": {"H1": "none"}, "bader_charges_e": {"H1": 0.0}, "moments_muB": {"molecule": 1.0, "H1": 1.0}}]}, "run_times": ["relaxations with the learned potential PET-MAD and D3(BJ), 2 runs (119 to 120 atoms): 16 to 28 s each on 8 vCPUs (Intel Xeon).", "r²SCAN+rVV10 relaxation in our DFT code, with the learned potential PET-MAD choosing the steps, 4 runs (119 to 120 atoms): 30 to 129 s each on 16 vCPUs (AMD EPYC).", "r²SCAN+rVV10 single point in our DFT code, with a search for lower electronic states, 4 runs (119 to 120 atoms): 45 to 70 s each on 16 vCPUs (AMD EPYC).", "rev-vdW-DF2 single point in our DFT code, with a search for lower electronic states, 2 runs (119 to 120 atoms): 44 to 54 s each on 16 vCPUs (AMD EPYC).", "RPBE single point in our DFT code, with a search for lower electronic states, 2 runs (119 to 120 atoms): 24 to 52 s each on 16 vCPUs (AMD EPYC).", "HSE06-D3(BJ) single point in our DFT code, with a search for lower electronic states, 2 runs (119 to 120 atoms): 13 to 14 s each on one H200.", "ωB97M-V single point in our DFT code, with a search for lower electronic states, 2 runs (119 to 120 atoms): 30 to 36 s each on one H200.", "r²SCAN+rVV10 relaxation of a molecule in our DFT code, with the learned potential PET-MAD choosing the steps (1 atoms): 35 s on 8 vCPUs (AMD EPYC).", "r²SCAN+rVV10 single point of a molecule in our DFT code, with a search for lower electronic states (1 atoms): 34 s on 8 vCPUs (AMD EPYC).", "rev-vdW-DF2 single point of a molecule in our DFT code, with a search for lower electronic states (1 atoms): 10 s on 8 vCPUs (AMD EPYC).", "RPBE single point of a molecule in our DFT code, with a search for lower electronic states (1 atoms): 7 s on 8 vCPUs (AMD EPYC).", "HSE06-D3(BJ) single point of a molecule in our DFT code, with a search for lower electronic states (1 atoms): 8 s on 8 vCPUs (AMD EPYC).", "ωB97M-V single point of a molecule in our DFT code, with a search for lower electronic states (1 atoms): 18 s on 8 vCPUs (AMD EPYC)."]}